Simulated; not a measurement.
{"formula": "C8H10CuNS", "space_group": "R3", "property": "orbital make-up of the electronic states", "method": {"name": "r²SCAN+rVV10, with Löwdin's projections of the states", "program": "our DFT code", "known_error": "In our tests on 61 crystals, our DFT code and VASP agreed within 0.05 eV on a centre and 1 point on a share nine times in ten, but another choice of orbitals often changes a share by 10 to 60% of itself, and typically moves a centre by 0.1 eV, or by 0.3 for an early metal's d and 0.7 for a metal's p."}, "notes": ["Our DFT code projects the states on free atoms' orbitals, made orthogonal by Löwdin's method, and our own script averages over energy, so counts and shares are approximate.", "A shell's centre is the mean energy of the middle 80% of its filled states, over all its element's atoms, and its marks are the means around their 10% and 90% points. Its count includes its share of the bonds, so a formally empty shell has one too.", "What a shell has below the lowest energy that is counted, as in the 2s bands of N, O and F, is left out, so its count can be short.", "Energies are from the valence-band top, and states are counted down to −12 eV. A shell may have gaps between its marks, so its centre is a mean and needn't be a level. Weight in a distant band can pull a mark far out, and the centre too.", "The shares of the highest filled and the lowest empty state are means over any states that are degenerate with them. Those within 0.3 eV can differ, since a flatter band nearby can outweigh that state.", "The rest of the states lies in shells that aren't named, such as most elements' outer s, or in no orbital, as between the atoms. Most metals' empty p shells aren't projected on, so their neighbours' counts and shares take in part of that weight.", "The remaining notes are on the crystal's structure and ground state.", "r²SCAN+rVV10 puts Cu's and Ag's filled d levels too high, so such a compound's gap is typically 0.6 to 1.1 eV too narrow, and can close."], "structure": {"cell": {"a": 18.023, "c": 6.561}, "sites": [["N", "9b", 0.0087, 0.158, -0.0009], ["H", "9b", -0.005, 0.0695, 0.7726], ["H", "9b", 0.017, 0.7533, 0.6503], ["H", "9b", 0.0366, 0.1751, 0.6788], ["H", "9b", 0.0421, 0.266, 0.1823], ["H", "9b", 0.0589, 0.5498, 0.0468], ["H", "9b", 0.0441, 0.4356, 0.5826], ["H", "9b", 0.0469, 0.8973, 0.8285], ["H", "9b", 0.0669, 0.5295, 0.719], ["H", "9b", 0.0667, 0.6928, 0.922], ["H", "9b", 0.1276, 0.3947, 0.3821], ["Cu", "9b", 0.0284, 0.0934, 0.2496], ["C", "9b", 0.0106, 0.5277, 0.165], ["C", "9b", 0.0166, 0.5842, 0.3171], ["C", "9b", 0.0372, 0.1369, 0.808], ["C", "9b", 0.0627, 0.2506, 0.0398], ["C", "9b", 0.1103, 0.7322, 0.8029], ["C", "9b", 0.1665, 0.3897, 0.5016], ["C", "9b", 0.1982, 0.4506, 0.657], ["C", "9b", 0.1951, 0.7499, 0.8094], ["S", "9b", 0.1487, 0.1046, 0.3504]], "relaxed_in": "r²SCAN+rVV10", "starting_structure": "a measured one from the Crystallography Open Database"}, "values": {"filled_shells": {"N 2p": {"electrons_per_atom": 3.2, "centre_eV": -5.96, "lower_mark_eV": -8.9, "upper_mark_eV": -2.1}, "H 1s": {"electrons_per_atom": 0.6, "centre_eV": -6.61, "lower_mark_eV": -9.9, "upper_mark_eV": -4.3}, "Cu 3d": {"electrons_per_atom": 9.8, "centre_eV": -1.62, "lower_mark_eV": -3.3, "upper_mark_eV": -0.5}, "C 2p": {"electrons_per_atom": 2.8, "centre_eV": -6.12, "lower_mark_eV": -9.8, "upper_mark_eV": -2.6}, "S 3p": {"electrons_per_atom": 4.5, "centre_eV": -3.59, "lower_mark_eV": -6.7, "upper_mark_eV": -0.6}}, "shares_within_0.3_eV_of_the_valence_band_top_percent": {"Cu 3d": 57, "S 3p": 22, "N 2p": 10, "C 2p": 3, "H 1s": 2, "the rest": 6}, "shares_within_0.3_eV_of_the_conduction_band_bottom_percent": {"C 2p": 77, "H 1s": 3, "S 3p": 2, "Cu 3d": 1, "the rest": 17}, "shares_of_the_highest_filled_state_percent": {"Cu 3d": 55, "S 3p": 23, "N 2p": 11, "C 2p": 3, "H 1s": 2, "the rest": 6}, "shares_of_the_lowest_empty_state_percent": {"C 2p": 69, "H 1s": 4, "S 3p": 3, "Cu 3d": 1, "N 2p": 1, "the rest": 22}}, "ground_state": {"method": "r²SCAN+rVV10", "program": "our DFT code", "energy_above_hull_meV_per_atom": 170, "magnetic_order": "none"}, "notes_on_the_results": {"notes": ["The remaining notes are on the crystal's structure and ground state.", "Its volume ends 6% smaller than in the measured structure from which it began. The calculation leaves out thermal and zero-point expansion."]}, "run_times": {"this_property": ["Our DFT code, r²SCAN+rVV10 single point with density of states (63 atoms, 4×4×4 k-mesh, 9×9×9 k-mesh for the density of states): 6.2 min on 16 vCPUs (Intel Xeon)."]}}